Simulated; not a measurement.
{"formula": "In2Ir2O7", "space_group": "Fd-3m", "property": "Mössbauer parameters", "of": {"nucleus": "193Ir"}, "method": {"name": "r²SCAN", "program": "dft", "known_error": "These runs use the DFT code's usual PAW data, as the ground state did."}, "notes": ["The hyperfine field rests on the calculated magnetic order, leaves out its orbital and dipolar parts, which can be as large, and isn't given as a value. It has hardly been tested at this nucleus, and may be several times off.", "Spin–orbit coupling is left out, which can move the gradients at and beside In and Ir. In our tests it moved some heavy elements' by next to nothing, and Bi's in Bi₂Se₃ by over half.", "The gradients are those of the magnetic state, whose order, uneven filling of the orbitals or slight distortion can give a site a gradient or an asymmetry that the structure's symmetry forbids.", "The gradient at Ir depends on how its open d shell is filled, which spin–orbit coupling, left out here, can change. In our tests on four salts of Fe with nearly degenerate d orbitals, the splittings were mostly 1.6 to 3 times too large.", "The remaining notes are on the crystal's structure and ground state.", "Without a U, r²SCAN can turn an insulating oxide or halide with moments into a metal.", "The magnetic orders were compared without spin–orbit coupling, which is strong on Ir, and can change which is lowest.", "r²SCAN can give a metal moments that are too large, or that the real one lacks, and can choose the wrong order."], "caution": "The crystal's structure or ground state is in some doubt; see the notes after the results.", "values": {"sites": {"Ir": {"isomer_shift_mm_per_s": -0.78, "quadrupole_splitting_mm_per_s": -1.29, "Vzz_1e21_V_per_m2": -8.37, "asymmetry": 0, "Vzz_axis": "along ⟨111⟩", "contact_hyperfine_field_T": null}}}, "structure": {"origin_choice": 2, "cell": {"a": 10.007}, "sites": [["In", "16c", 0, 0, 0], ["Ir", "16d", 0.5, 0.5, 0.5], ["O", "8a", 0.125, 0.125, 0.125], ["O", "48f", 0.4117, 0.125, 0.125]], "relaxed_in": "r²SCAN", "starting_structure": "a calculated one from the Alexandria database"}, "ground_state": {"method": "r²SCAN", "program": "dft", "energy_above_hull_meV_per_atom": 42, "magnetic_order": "ferromagnetic"}, "notes_on_the_results": {"notes": ["The parameters are for atoms at rest. Velocities are for the γ ray of 73 keV. The splitting has the sign of eQVzz, for the ground level's tabulated quadrupole moment Q of +751 mb (Stone, IAEA, INDC(NDS)-0833, 2021).", "At Ir the calculation gives a contact hyperfine field of −28.6 T, counted as positive along the crystal's net spin moment.", "By Löwdin's projections in the DFT code, Ir's d orbitals hold 6.98 electrons, and dxy + dx²−y² − (dxz + dyz)/2 − dz² is −0.46, with z along the axis of Vzz. These counts move charge from anions to cations, so they compare only between sites with like neighbours, and to about 0.03 electron. A positive imbalance makes Vzz more positive, but uneven p orbitals, which aren't counted, often outweigh it.", "The isomer shift is against Ir metal, from the density at the nucleus by a straight line that is fitted to the measured shifts of 7 sites. So few sites make the known error itself unsure, and five of them are complex ions, which we calculated in salts of our own choice.", "The remaining notes are on the crystal's structure and ground state.", "The Ir ions lie on a symmetry axis and, by a rough count from the net moment, may have their d level partly filled. Uniform strains that split it led to no clearly lower state, but no run started from a Jahn–Teller distortion that alternates from ion to ion. So r²SCAN could have missed a gap that needs such a distortion, or an order of the orbitals or charges."]}, "run_times": {"this_property": ["r²SCAN single point with electric field gradients (22 atoms, 9×9×9 k-mesh, spin-polarised): 73 s on 4 vCPUs (Intel Xeon).", "r²SCAN single point with electric field gradients on a coarser k-mesh as a check (22 atoms, 7×7×7 k-mesh, spin-polarised): 38 s on 4 vCPUs (Intel Xeon).", "r²SCAN single point (22 atoms, 8×8×8 k-mesh, spin-polarised): 25 s on 16 vCPUs (AMD EPYC).", "Together these used 14 vCPU-minutes."]}}